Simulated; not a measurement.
{"formula": "SrV2O4", "space_group": "Pmmn", "property": "infrared spectrum", "method": {"name": "r²SCAN+U (U = 1 eV on V), from the harmonic vibrations at Γ and the Born charges, with those charges from Berry phases, and with the electronic permittivity in HSE06", "program": "dft", "known_error": "In our tests of r²SCAN on 200 measured infrared and Raman lines of 41 crystals, half of the frequencies were within 1.6% and nine in ten within 7%, soft ones worst, but no intensity was compared with a measurement; none of those tests was on a magnet."}, "notes": ["In our tests HSE06's electronic permittivity was 5% below the measured one in MnO, and 7 to 25% below PBEsol+U's in four oxides.", "By symmetry, the optical modes are 11Ag + 6B1g + 8B2g + 11B3g, seen in Raman spectra alone; 13B1u + 13B2u + 10B3u, seen in infrared spectra alone; and 9Au, seen in neither.", "Only a few kinds of bond are examined in naming a mode's motion, so it may also stretch others.", "The lines are at their harmonic, transverse frequencies, and a negative one is imaginary. Stability away from Γ wasn't calculated. Intensities are areas, averaged over directions and for a mole of the formula as it's written. A relative one has the largest as 100, and is null where symmetry forbids the line. Brackets give the direction of the field that is absorbed. Only the main shares of the kinetic energy are given.", "The remaining notes are on the crystal's structure and ground state.", "In our tests on oxides, the gap in r²SCAN with a U missed measured ones by 0.5 eV on average, and was about as often too wide as too narrow.", "r²SCAN+U can choose the wrong magnetic order, or give one to a crystal that really has none."], "caution": "Some of these results are doubtful; see the notes after them.", "values": {"infrared_active_lines": 36, "strongest_line_cm-1": null, "as_calculated_for_the_unstable_structure": {"strongest_line_cm-1": 400, "its_intensity_km_per_mol": 998, "total_intensity_km_per_mol": 5285, "highest_polar_longitudinal_frequency_cm-1": 681, "lines": [{"frequency_cm-1": -173, "symmetry": "B2u (∥ b)", "relative_intensity": 1, "raman_active": false, "kinetic_energy": "O 62%, V 32%"}, {"frequency_cm-1": -130, "symmetry": "B1u (∥ c)", "relative_intensity": 10, "raman_active": false, "kinetic_energy": "O 54%, V 41%"}, {"frequency_cm-1": 51, "symmetry": "Au", "relative_intensity": null, "raman_active": false, "kinetic_energy": "V 64%, O 36%"}, {"frequency_cm-1": 79, "symmetry": "B2g", "relative_intensity": null, "raman_active": true, "kinetic_energy": "Sr 98%"}, {"frequency_cm-1": 79, "symmetry": "B2u (∥ b)", "relative_intensity": 0, "raman_active": false, "kinetic_energy": "V 63%, O 36%"}, {"frequency_cm-1": 99, "symmetry": "B3u (∥ a)", "relative_intensity": 3, "raman_active": false, "kinetic_energy": "Sr 61%, V 26%"}, {"frequency_cm-1": 102, "symmetry": "Ag", "relative_intensity": null, "raman_active": true, "kinetic_energy": "Sr 96%"}, {"frequency_cm-1": 126, "symmetry": "B1u (∥ c)", "relative_intensity": 0, "raman_active": false, "kinetic_energy": "Sr 79%, V 15%"}, {"frequency_cm-1": 135, "symmetry": "B3u (∥ a)", "relative_intensity": 0, "raman_active": false, "kinetic_energy": "Sr 81%"}, {"frequency_cm-1": 140, "symmetry": "B1u (∥ c)", "relative_intensity": 4, "raman_active": false, "kinetic_energy": "Sr 56%, V 29%, O 15%"}, {"frequency_cm-1": 144, "symmetry": "Ag", "relative_intensity": null, "raman_active": true, "kinetic_energy": "Sr 97%"}, {"frequency_cm-1": 148, "symmetry": "B2g", "relative_intensity": null, "raman_active": true, "kinetic_energy": "Sr 98%"}, {"frequency_cm-1": 153, "symmetry": "B3g", "relative_intensity": null, "raman_active": true, "kinetic_energy": "Sr 80%, V 16%"}, {"frequency_cm-1": 169, "symmetry": "B2u (∥ b)", "relative_intensity": 0, "raman_active": false, "kinetic_energy": "Sr 95%"}, {"frequency_cm-1": 185, "symmetry": "Au", "relative_intensity": null, "raman_active": false, "kinetic_energy": "V 82%, O 18%"}, {"frequency_cm-1": 196, "symmetry": "B1u (∥ c)", "relative_intensity": 2, "raman_active": false, "kinetic_energy": "V 54%, O 26%, Sr 20%"}, {"frequency_cm-1": 200, "symmetry": "B3u (∥ a)", "relative_intensity": 0, "raman_active": false, "kinetic_energy": "V 72%, Sr 17%"}, {"frequency_cm-1": 215, "symmetry": "Au", "relative_intensity": null, "raman_active": false, "kinetic_energy": "V 82%, O 18%"}, {"frequency_cm-1": 216, "symmetry": "B3u (∥ a)", "relative_intensity": 0, "raman_active": false, "kinetic_energy": "V 80%, O 17%"}, {"frequency_cm-1": 219, "symmetry": "B2u (∥ b)", "relative_intensity": 12, "raman_active": false, "kinetic_energy": "V 53%, Sr 26%, O 21%"}, {"frequency_cm-1": 223, "symmetry": "B3g", "relative_intensity": null, "raman_active": true, "kinetic_energy": "Sr 86%"}, {"frequency_cm-1": 237, "symmetry": "Ag", "relative_intensity": null, "raman_active": true, "kinetic_energy": "V 74%, O 25%"}, {"frequency_cm-1": 242, "symmetry": "B3g", "relative_intensity": null, "raman_active": true, "kinetic_energy": "V 80%, O 18%"}, {"frequency_cm-1": 248, "symmetry": "Ag", "relative_intensity": null, "raman_active": true, "kinetic_energy": "V 91%"}, {"frequency_cm-1": 255, "symmetry": "Au", "relative_intensity": null, "raman_active": false, "kinetic_energy": "V 87%"}, {"frequency_cm-1": 257, "symmetry": "B3u (∥ a)", "relative_intensity": 0, "raman_active": false, "kinetic_energy": "V 85%"}, {"frequency_cm-1": 258, "symmetry": "B3g", "relative_intensity": null, "raman_active": true, "kinetic_energy": "V 61%, Sr 25%"}, {"frequency_cm-1": 260, "symmetry": "B1u (∥ c)", "relative_intensity": 2, "raman_active": false, "kinetic_energy": "V 74%, O 25%"}, {"frequency_cm-1": 270, "symmetry": "B2u (∥ b)", "relative_intensity": 22, "raman_active": false, "kinetic_energy": "V 43%, Sr 30%, O 27%"}, {"frequency_cm-1": 312, "symmetry": "B1g", "relative_intensity": null, "raman_active": true, "kinetic_energy": "V 74%, O 26%"}, {"frequency_cm-1": 315, "symmetry": "B2g", "relative_intensity": null, "raman_active": true, "kinetic_energy": "V 74%, O 24%"}, {"frequency_cm-1": 317, "symmetry": "B2u (∥ b)", "relative_intensity": 0, "raman_active": false, "kinetic_energy": "V 73%, O 24%"}, {"frequency_cm-1": 318, "symmetry": "B1u (∥ c)", "relative_intensity": 1, "raman_active": false, "kinetic_energy": "V 73%, O 25%"}, {"frequency_cm-1": 337, "symmetry": "Au", "relative_intensity": null, "raman_active": false, "kinetic_energy": "O 93%", "motion": "stretches V–O"}, {"frequency_cm-1": 338, "symmetry": "B3u (∥ a)", "relative_intensity": 5, "raman_active": false, "kinetic_energy": "O 93%", "motion": "stretches V–O"}, {"frequency_cm-1": 340, "symmetry": "B1g", "relative_intensity": null, "raman_active": true, "kinetic_energy": "O 93%", "motion": "stretches V–O"}, {"frequency_cm-1": 343, "symmetry": "B2g", "relative_intensity": null, "raman_active": true, "kinetic_energy": "O 93%", "motion": "stretches V–O"}, {"frequency_cm-1": 370, "symmetry": "B3g", "relative_intensity": null, "raman_active": true, "kinetic_energy": "O 91%", "motion": "stretches V–O"}, {"frequency_cm-1": 375, "symmetry": "B3g", "relative_intensity": null, "raman_active": true, "kinetic_energy": "O 87%", "motion": "stretches V–O"}, {"frequency_cm-1": 375, "symmetry": "Ag", "relative_intensity": null, "raman_active": true, "kinetic_energy": "O 85%, V 15%", "motion": "stretches V–O"}, {"frequency_cm-1": 376, "symmetry": "B1g", "relative_intensity": null, "raman_active": true, "kinetic_energy": "O 100%", "motion": "stretches V–O"}, {"frequency_cm-1": 379, "symmetry": "B2g", "relative_intensity": null, "raman_active": true, "kinetic_energy": "O 99%", "motion": "stretches V–O"}, {"frequency_cm-1": 385, "symmetry": "Ag", "relative_intensity": null, "raman_active": true, "kinetic_energy": "O 97%", "motion": "stretches V–O"}, {"frequency_cm-1": 386, "symmetry": "B2u (∥ b)", "relative_intensity": 0, "raman_active": false, "kinetic_energy": "O 61%, V 37%", "motion": "stretches V–O"}, {"frequency_cm-1": 387, "symmetry": "B1u (∥ c)", "relative_intensity": 79, "raman_active": false, "kinetic_energy": "O 57%, V 43%", "motion": "stretches V–O"}, {"frequency_cm-1": 392, "symmetry": "Au", "relative_intensity": null, "raman_active": false, "kinetic_energy": "O 74%, V 26%", "motion": "stretches V–O"}, {"frequency_cm-1": 393, "symmetry": "B3u (∥ a)", "relative_intensity": 19, "raman_active": false, "kinetic_energy": "O 79%, V 20%", "motion": "stretches V–O"}, {"frequency_cm-1": 397, "symmetry": "Au", "relative_intensity": null, "raman_active": false, "kinetic_energy": "O 85%", "motion": "stretches V–O"}, {"frequency_cm-1": 400, "symmetry": "B3u (∥ a)", "relative_intensity": 100, "raman_active": false, "kinetic_energy": "O 78%, V 21%", "motion": "stretches V–O"}, {"frequency_cm-1": 409, "symmetry": "B2u (∥ b)", "relative_intensity": 0, "raman_active": false, "kinetic_energy": "O 54%, V 45%"}, {"frequency_cm-1": 411, "symmetry": "Au", "relative_intensity": null, "raman_active": false, "kinetic_energy": "O 70%, V 30%", "motion": "stretches V–O"}, {"frequency_cm-1": 415, "symmetry": "B3g", "relative_intensity": null, "raman_active": true, "kinetic_energy": "O 96%", "motion": "stretches V–O"}, {"frequency_cm-1": 417, "symmetry": "Ag", "relative_intensity": null, "raman_active": true, "kinetic_energy": "O 94%", "motion": "stretches V–O"}, {"frequency_cm-1": 417, "symmetry": "B2g", "relative_intensity": null, "raman_active": true, "kinetic_energy": "O 99%", "motion": "stretches V–O"}, {"frequency_cm-1": 418, "symmetry": "B3u (∥ a)", "relative_intensity": 99, "raman_active": false, "kinetic_energy": "O 73%, V 26%", "motion": "stretches V–O"}, {"frequency_cm-1": 419, "symmetry": "B1u (∥ c)", "relative_intensity": 56, "raman_active": false, "kinetic_energy": "O 63%, V 36%", "motion": "stretches V–O"}, {"frequency_cm-1": 420, "symmetry": "B1g", "relative_intensity": null, "raman_active": true, "kinetic_energy": "O 100%", "motion": "stretches V–O"}, {"frequency_cm-1": 433, "symmetry": "B3g", "relative_intensity": null, "raman_active": true, "kinetic_energy": "O 99%", "motion": "stretches V–O"}, {"frequency_cm-1": 438, "symmetry": "Ag", "relative_intensity": null, "raman_active": true, "kinetic_energy": "O 98%", "motion": "stretches V–O"}, {"frequency_cm-1": 461, "symmetry": "B2u (∥ b)", "relative_intensity": 0, "raman_active": false, "kinetic_energy": "O 94%", "motion": "stretches V–O"}, {"frequency_cm-1": 464, "symmetry": "B1g", "relative_intensity": null, "raman_active": true, "kinetic_energy": "O 86%", "motion": "stretches V–O"}, {"frequency_cm-1": 468, "symmetry": "B1u (∥ c)", "relative_intensity": 7, "raman_active": false, "kinetic_energy": "O 96%", "motion": "stretches V–O"}, {"frequency_cm-1": 474, "symmetry": "B2g", "relative_intensity": null, "raman_active": true, "kinetic_energy": "O 86%", "motion": "stretches V–O"}, {"frequency_cm-1": 475, "symmetry": "Au", "relative_intensity": null, "raman_active": false, "kinetic_energy": "O 93%", "motion": "stretches V–O"}, {"frequency_cm-1": 476, "symmetry": "B3u (∥ a)", "relative_intensity": 0, "raman_active": false, "kinetic_energy": "O 93%", "motion": "stretches V–O"}, {"frequency_cm-1": 483, "symmetry": "B3g", "relative_intensity": null, "raman_active": true, "kinetic_energy": "O 90%", "motion": "stretches V–O"}, {"frequency_cm-1": 485, "symmetry": "B2u (∥ b)", "relative_intensity": 0, "raman_active": false, "kinetic_energy": "O 67%, V 32%", "motion": "stretches V–O"}, {"frequency_cm-1": 492, "symmetry": "B1u (∥ c)", "relative_intensity": 2, "raman_active": false, "kinetic_energy": "O 71%, V 28%", "motion": "stretches V–O"}, {"frequency_cm-1": 505, "symmetry": "Ag", "relative_intensity": null, "raman_active": true, "kinetic_energy": "O 92%", "motion": "stretches V–O"}, {"frequency_cm-1": 529, "symmetry": "B2u (∥ b)", "relative_intensity": 28, "raman_active": false, "kinetic_energy": "O 69%, V 31%", "motion": "stretches V–O"}, {"frequency_cm-1": 530, "symmetry": "B1u (∥ c)", "relative_intensity": 27, "raman_active": false, "kinetic_energy": "O 84%, V 15%", "motion": "stretches V–O"}, {"frequency_cm-1": 531, "symmetry": "B2u (∥ b)", "relative_intensity": 0, "raman_active": false, "kinetic_energy": "O 82%, V 18%", "motion": "stretches V–O"}, {"frequency_cm-1": 556, "symmetry": "B1g", "relative_intensity": null, "raman_active": true, "kinetic_energy": "O 95%", "motion": "stretches V–O"}, {"frequency_cm-1": 558, "symmetry": "B2g", "relative_intensity": null, "raman_active": true, "kinetic_energy": "O 95%", "motion": "stretches V–O"}, {"frequency_cm-1": 558, "symmetry": "B2u (∥ b)", "relative_intensity": 39, "raman_active": false, "kinetic_energy": "O 76%, V 24%", "motion": "stretches V–O"}, {"frequency_cm-1": 564, "symmetry": "B1u (∥ c)", "relative_intensity": 5, "raman_active": false, "kinetic_energy": "O 82%, V 18%", "motion": "stretches V–O"}, {"frequency_cm-1": 576, "symmetry": "B3g", "relative_intensity": null, "raman_active": true, "kinetic_energy": "O 97%", "motion": "stretches V–O"}, {"frequency_cm-1": 577, "symmetry": "Ag", "relative_intensity": null, "raman_active": true, "kinetic_energy": "O 99%", "motion": "stretches V–O"}, {"frequency_cm-1": 608, "symmetry": "B3g", "relative_intensity": null, "raman_active": true, "kinetic_energy": "O 97%"}, {"frequency_cm-1": 609, "symmetry": "Ag", "relative_intensity": null, "raman_active": true, "kinetic_energy": "O 100%", "motion": "stretches V–O"}, {"frequency_cm-1": 646, "symmetry": "B1u (∥ c)", "relative_intensity": 2, "raman_active": false, "kinetic_energy": "O 70%, V 30%", "motion": "stretches V–O"}]}}, "structure": {"origin_choice": 2, "cell": {"a": 5.91, "b": 11.706, "c": 5.219}, "sites": [["Sr", "2a", 0.25, 0.25, 0.1499], ["Sr", "2b", 0.25, 0.75, 0.4486], ["V", "4c", 0, 0, 0], ["V", "4e", 0.25, 0.0075, 0.5067], ["O", "4e", 0.25, 0.0929, 0.8407], ["O", "4e", 0.25, 0.5843, 0.1692], ["O", "8g", 0.0022, 0.5967, 0.6581]], "relaxed_in": "r²SCAN+U (U = 1 eV on V)", "starting_structure": "a guess, made by putting other elements into another crystal's structure, and relaxing or resizing it with learned potentials"}, "ground_state": {"method": "r²SCAN+U", "program": "dft", "energy_above_hull_meV_per_atom": 0, "magnetic_order": "antiferromagnetic"}, "notes_on_the_results": {"notes": ["The second strongest line, at 418 cm⁻¹, is 99% as strong as the strongest, so a small error could make them change places. No line or strength counts as a value, since the structure is unstable.", "The Born charges, as means over directions and each element's atoms, are 2.71 for Sr, 3.10 for V and −2.23 for O. A line's dipole needn't follow from the mean Born charges, since their principal values run from 1.99 to 3.98 for Sr, from 1.54 to 4.23 for V and from −2.84 to −1.52 for O.", "An imaginary frequency means that in r²SCAN+U the crystal would distort along that vibration. Moving the atoms along the vibration at 173i cm⁻¹ would lower the space group to Pmn2_1."]}, "run_times": {"this_property": ["r²SCAN+U finite-difference Γ-point phonons with their ground state (28 atoms, 64 k-points, spin-polarised): 87 min on 16 vCPUs (AMD EPYC).", "r²SCAN+U single point with Berry-phase polarisation, 28 runs (28 atoms, 196 k-points, spin-polarised): 3.4 to 12 min each on 16 vCPUs (AMD EPYC), summing to 3.5 h.", "HSE06 single point (28 atoms, 24 k-points, spin-polarised): 8.4 min on 16 vCPUs (AMD EPYC).", "HSE06 DFPT permittivity and Born charges with their ground state (28 atoms, 24 k-points, spin-polarised): 69 min on 32 vCPUs (AMD EPYC).", "Together these used 118 vCPU-hours."]}}